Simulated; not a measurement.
{"step": "CHCHCHCC* → CCHCHCC* + H*", "face": "Mo(111)", "about": "Part of a network of reactions for the thermal atomic layer deposition of Mo on itself. The slab was cut from the crystal at rev-vdW-DF2's lattice (a = 3.149 Å), and is 9.7 Å thick, with its lowest 50% of atoms held. In rev-vdW-DF2 its surface energy is 8% above that of the lowest face that was tried, (110). In rev-vdW-DF2's tests of this slab with Cl, CO and an adatom, a finer k-mesh than the energies' moved an energy of adsorption by up to 0.03 eV (1.5%), a wider cell (where the site was the same) by 0.010 eV (0.6%), and more held layers by 0.06 eV (3.7%), where the percentages are of those energies' mean size.", "method": "Plane-wave PAW DFT in our DFT code. rev-vdW-DF2 made the structures and vibrations, from starts that learned potentials proposed, and r²SCAN+rVV10, optB88-vdW and RPBE are single points on those structures. optB88-vdW is close kin to rev-vdW-DF2, so their agreement shows little, and RPBE has no dispersion, so it binds large fragments too weakly. A star marks what is adsorbed. Each fragment is alone in its cell on a clean face, where a film that grows is crowded and rough. Energies are electronic, with no zero-point energy unless they say so. The slab is Mo84, with its lowest 42 atoms held, in a cell of 1.20 nm² by 25 Å, with a dipole correction. Its k-mesh is 2×2 shifted for structures and 3×3 shifted for energies, which are extrapolated from a Gaussian smearing of 0.2 eV. Each energy had a search for lower electronic states. rev-vdW-DF2's also tested for a magnet, and the other methods have spin only where it found one. Wavenumbers are with the slab held still, so by the reduced mass the stretch of a bond to one of its atoms is too low, by up to about half where that atom is much the lighter. Reactants and products are each at their lowest found, and apart, from runs that aren't among those timed here. Atoms count as bonded within 1.22 times the sum of their covalent radii plus 0.1 Å, and hollows of different stacking aren't told apart.", "search": "The learned potential PET-MAD began 18 scans and 40 guesses with the bonds half made, and refined the lowest, which it also tried at 24 other places. Another learned potential climbed from 32 copies of the lowest tops. DFT tried 1 of the lowest paths, and a lower one may exist. Moves between sites and conformers are taken to be faster than the step. One calculator jumped between all these structures, which is the likely cause of any warning on its trajectory's energy.", "known_errors": ["Against 15 barriers of small molecules on Ru, Rh, Ir and NiAl, derived from measurements (three are those of functionals that match molecular beams, one of them RPBE), the mean absolute error was 0.41 eV (46% of the mean size) in rev-vdW-DF2, 0.50 (55%) in r²SCAN+rVV10, 0.35 (39%) in optB88-vdW and 0.16 (18%) in RPBE. On average rev-vdW-DF2 put the 7 from the gas 0.56 eV (77%) too low, the 5 splittings on the surface 0.29 eV (31%) too low and the 3 recombinations 0.28 eV (22%) too high. In rev-vdW-DF2, 29 differences between them of over 0.2 eV (0.87 on average) were 58% off, and 86% had the right sign. So rev-vdW-DF2 missed our pass mark (0.2 eV and 25%, with differences under 50% off and 85% right in sign). RPBE met it. Trends between faces are barely tested. No measured case had a halogen, a precursor or a large ligand, or was on Mo or a silicide.", "A random 162 steps were searched again on PET-MAD alone, about three times as hard and from another seed. In rev-vdW-DF2 its top was over 0.1 eV lower (about 14% of a typical barrier) in 24, and that much higher in 11. Only 10 of the lower ones were converged saddles that lead to the products, and those were at most 0.5 eV lower.", "As a test of the program alone, VASP made r²SCAN+rVV10 single points on the same structures for 1099 steps of smaller fragments without spin. Its barriers differed from our DFT code's by a mean 0.004 eV (0.6% of their mean size), and by at most 0.03."], "outcome": "The top is a saddle that was converged on DFT's forces, with a negative curvature along its mode. DFT relaxations from its two sides gave the structures before and after it. Those could stop at 0.05 eV/Å, so either may be a shelf and no true minimum.", "top_above_the_reactants_eV": {"rev-vdW-DF2": 0.69, "r²SCAN+rVV10": 0.73, "optB88-vdW": 0.77, "RPBE": 0.73, "range": "0.08 eV, 11% of their mean size (0.08 eV without RPBE)"}, "reaction_energy_eV": {"rev-vdW-DF2": -0.03, "r²SCAN+rVV10": -0.03, "optB88-vdW": 0.03, "RPBE": 0.04, "range": "0.07 eV, of values near zero (0.06 eV without RPBE)", "signs": "too near zero to tell"}, "rates": {"about": "By transition-state theory, at kT/h over the highest in free energy of the top and the two sides, with no tunnelling, diffusion or count of equivalent paths. Where two fragments meet, a constant is per site, and is to be multiplied by both coverages. The adsorbate's atoms vibrate harmonically on a rigid slab, with imaginary modes and those under 50 cm⁻¹ raised to that, which understates the entropy of what is loosely bound.", "°C": [200, 300, 400], "forward": {"rev-vdW-DF2_zero_point_change_to_the_top_eV": -0.19, "rev-vdW-DF2_prefactor_over_the_top_at_300_°C_per_s": "1.3e+13", "log10_rate_constant_per_s": {"rev-vdW-DF2": [7.7, 8.7, 9.4], "r²SCAN+rVV10": [7.2, 8.3, 9.1], "optB88-vdW": [6.8, 8.0, 8.8], "RPBE": [7.3, 8.4, 9.1], "range": [0.9, 0.7, 0.6], "range_without_RPBE": [0.9, 0.7, 0.6]}}, "backward": {"rev-vdW-DF2_zero_point_change_to_the_top_eV": -0.06, "rev-vdW-DF2_prefactor_over_the_top_at_300_°C_per_s": "1.1e+13", "log10_rate_constant_per_s": {"rev-vdW-DF2": [5.9, 7.2, 8.1], "r²SCAN+rVV10": [5.5, 6.9, 7.8], "optB88-vdW": [5.7, 7.0, 8.0], "RPBE": [6.3, 7.5, 8.4], "range": [0.8, 0.6, 0.6], "range_without_RPBE": [0.4, 0.3, 0.3]}}}, "in_rev-vdW-DF2": {"apart": {"CHCHCHCC*": "C to 4 Mo (×2); C to 1 Mo (×2); C to 3 Mo", "CCHCHCC*": "C to 4 Mo (×3); C to 1 Mo (×2)", "H*": "H to 2 Mo"}, "along_the_path": {"before": {"eV_against_the_top_on_the_structures_mesh": -0.67, "parting_C7–H8_Å": 1.12, "bonded": "C to 4 Mo (×2); C to 1 Mo (×2); C to 3 Mo"}, "top": {"eV_against_the_top_on_the_structures_mesh": 0.0, "parting_C7–H8_Å": 1.63, "bonded": "C to 4 Mo (×2); C to 1 Mo (×2); C to 3 Mo; H to 1 Mo"}, "after": {"eV_against_the_top_on_the_structures_mesh": -0.71, "parting_C7–H8_Å": 3.01, "bonded": "C to 4 Mo (×3); C to 1 Mo (×2); H to 2 Mo"}}, "at_the_top": {"bonds_to_the_slab_Å": {"C1–Mo(s)": [2.15, 2.21, 2.22, 2.26], "C2–Mo(s)": [2.28, 2.33, 2.45, 2.54], "C3–Mo(s)": [2.31], "C5–Mo(s)": [2.35], "C7–Mo(s)": [2.11, 2.11, 2.53], "H8–Mo(s)": [1.92]}, "own_bonds_Å": {"C1–C2": 1.44, "C2–C3": 1.45, "C3–H4": 1.09, "C3–C5": 1.44, "C5–H6": 1.1, "C5–C7": 1.42}, "bader_charge_e": -2.45, "bader_charges_e": {"C1": -0.9, "C2": -0.5, "C3": -0.15, "H4": 0.04, "C5": -0.13, "H6": 0.04, "C7": -0.69, "H8": -0.18}, "work_function_eV": {"clean": 4.27, "with_it": 4.19}, "d_band_centre_of_the_bonded_atoms_when_clean_eV": -0.15, "largest_move_of_a_slab_atom_Å": 0.19, "wavenumbers_cm-1": "1072i 192 251 273 312 354 380 404 437 465 480 546 714 746 810 920 1047 1143 1190 1210 1302 1329 3031 3050", "structure_Å": "C1 0.00 0.00 0.50; C2 1.03 -0.97 0.79; C3 2.00 -0.94 1.87; H4 1.94 -0.19 2.66; C5 2.95 -2.02 1.95; H6 3.62 -2.09 2.82; C7 2.89 -3.00 0.93; H8 4.19 -3.94 0.69; Mo(s) 0.92 -0.15 -1.51; Mo(s) -1.77 0.33 -0.68; Mo(s) 0.06 2.16 0.05; Mo(s) -0.82 -2.06 0.04; Mo(s) 1.64 -2.63 -0.72; Mo(s) 3.45 -0.68 0.09; Mo(s) 2.65 -4.93 0.11"}}, "run_times": ["a search for a fragment's poses with the learned potential PET-MAD (92 atoms): 957 s on 16 vCPUs (Intel Xeon).", "a search for a step's saddles with the learned potential PET-MAD (92 atoms): 350 s on 16 vCPUs (AMD EPYC).", "rev-vdW-DF2 search for a saddle and its ends in our DFT code, with the learned potential PET-MAD choosing the steps (92 atoms): 1,124 s on 16 vCPUs (Intel Xeon).", "rev-vdW-DF2 relaxation of a slab in our DFT code (84 atoms): 71 s on 16 vCPUs (Intel Xeon).", "rev-vdW-DF2 single point on a slab in our DFT code, with a search for lower electronic states, 3 runs (84 to 92 atoms): 55 to 929 s each on 16 vCPUs (AMD EPYC, Intel Xeon).", "r²SCAN+rVV10 single point on a slab in our DFT code, with a search for lower electronic states, 2 runs (84 to 92 atoms): 183 to 246 s each on 16 vCPUs (AMD EPYC).", "optB88-vdW single point on a slab in our DFT code, with a search for lower electronic states, 2 runs (84 to 92 atoms): 81 to 114 s each on 16 vCPUs (Intel Xeon).", "RPBE single point on a slab in our DFT code, with a search for lower electronic states, 2 runs (84 to 92 atoms): 168 to 253 s each on 16 vCPUs (Intel Xeon).", "searches for saddles and their ends with a learned potential, and not DFT (92 atoms): 19 s on one shared H100.", "rev-vdW-DF2 force constants of an adsorbate by finite differences in our DFT code, 2 runs (92 atoms): 722 to 741 s each on 16 vCPUs (Intel Xeon)."]}